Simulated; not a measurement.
{"formula": "Ce2AsON", "space_group": "P3m1", "property": "relaxed structure and formation energy", "method": {"name": "r²SCAN", "program": "dft", "known_error": "On compounds other than oxides and halides in our tests, it missed measured formation enthalpies by 0.06 eV per atom and volumes by 1.6% on average. Its competing phases and elements may have used any of our builds. Put on one zero, their energies agreed within 0.13 meV per atom in nine of ten, but about one magnetic run in fifty ended in another state."}, "notes": ["A learned potential took the relaxation's first steps, and DFT finished it. No distortion of lower symmetry was looked for, except any that an order of spins or orbitals brings, so the crystal may be unstable against one.", "The hull is built from a list of measured and predicted phases of these elements, in the same method. Most of those were relaxed by a learned potential and then loosely by DFT, which in a few left the potential's cell as it was.", "A label such as Ce1 counts that element's sites, in the structure's order.", "The formation energy is relative to fcc Ce, black As (not its usual form), O₂ molecules and N₂ molecules.", "Our list of phases has no other structure of this formula, so none was compared."], "caution": "Some of these results are doubtful; see the notes after them.", "values": {"formation_energy_eV_per_atom": -2.264, "energy_above_hull_meV_per_atom": 0, "cohesive_energy_eV_per_atom": 5.95, "band_gap_eV": 0.53, "gap_is_direct": false, "least_direct_gap_eV": 0.59, "density_g_per_cm3": 6.91, "volume_Å3_per_atom": 18.5, "magnetic_order": "none", "dimensions_of_bonding": 3, "is_polar": true, "nearest_neighbours_Å": {"Ce–N": 2.26, "Ce–O": 2.34, "Ce–As": 3.01}, "neighbours": {"Ce1": "1 O at 2.36 Å, 3 N at 2.37 Å and 3 As at 3.03 Å", "Ce2": "1 N at 2.26 Å, 3 O at 2.34 Å and 3 As at 3.01 Å", "As": "6 Ce (3 at 3.01 and 3 at 3.03 Å)", "O": "4 Ce (3 at 2.34 and 1 at 2.36 Å)", "N": "4 Ce (1 at 2.26 and 3 at 2.37 Å)"}, "shortest_distances_of_other_pairs_Å": {"Ce–Ce": 3.7}, "lowest_mixture_of_other_formulas": [{"formula": "Ce2AsO2", "space_group": "I4/mmm", "share_of_atoms": 0.5, "formation_energy_eV_per_atom": -2.973, "structure_is_by_analogy": true}, {"formula": "Ce3AsN3", "space_group": "C2/m", "share_of_atoms": 0.35, "formation_energy_eV_per_atom": -1.615, "structure_is_from": "Alexandria"}, {"formula": "CeAsN", "space_group": "Imm2", "share_of_atoms": 0.15, "formation_energy_eV_per_atom": -1.338, "structure_is_from": "Alexandria"}], "energy_above_that_mixture_meV_per_atom": -12}, "structure": {"cell": {"a": 3.939, "c": 6.884}, "sites": [["Ce", "1a", 0, 0, 0], ["Ce", "1b", "1/3", "2/3", 0.4242], ["As", "1c", "2/3", "1/3", 0.7096], ["O", "1a", 0, 0, 0.3422], ["N", "1b", "1/3", "2/3", 0.0954]], "relaxed_in": "r²SCAN", "before_relaxation": {"source": "a calculated one, made by putting other elements into a structure from the Materials Project or the Crystallography Open Database and relaxing it with the learned potential PET-OMat", "space_group": "P3m1", "cell": {"a": 3.943, "c": 6.898}, "sites": [["Ce", "1a", 0, 0, 0], ["Ce", "1b", "1/3", "2/3", 0.4251], ["As", "1c", "2/3", "1/3", 0.7112], ["O", "1a", 0, 0, 0.3442], ["N", "1b", "1/3", "2/3", 0.0929]]}}, "notes_on_the_results": {"notes": ["With a gap as narrow as this crystal's, r²SCAN can put the wrong valley lowest, as it does in Ge.", "Through its 3 As, 1 O and 3 N, Ce1 shares edges with 12 Ce, and corners with 3 Ce. Through its 3 As, 3 O and 1 N, Ce2 shares edges with 12 Ce, and corners with 3 Ce.", "The relaxed crystal is itself among the listed phases, one built by analogy with a form of Th₂AsON.", "No moments survive from a start with parallel spins.", "The band gap is indirect, from A to Γ. The least direct gap lies at Γ.", "At its size, the gap in r²SCAN is typically 20 to 40% too narrow, by our tests, and can be under half the real one."]}, "run_times": {"relaxation_and_ground_state": ["r²SCAN single point, 3 runs (5 atoms): from 10 s (450 k-points) to 11 s (576 k-points) on 4 vCPUs (AMD EPYC), summing to 32 s.", "r²SCAN relaxation (5 atoms, 243 k-points, 6 steps): 13 s on 4 vCPUs (AMD EPYC).", "r²SCAN single point with band energies, 2 runs (5 atoms, 288 k-points): 7 s (bands at 6 k-points) and 15 s (bands at 161 k-points) on 4 vCPUs (AMD EPYC).", "Together these used 4.5 vCPU-minutes."]}}